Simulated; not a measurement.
{"formula": "Pm6CoCl10", "space_group": "P-1", "property": "a calculation that gave no result", "of": {"calculation": "a fit to the energies of spin orders", "settings": {"transition": "Néel"}}, "method": {"name": "a fit to the energies of spin orders, for the crystal as relaxed in r²SCAN+rVV10", "program": "Our DFT code for the ground state"}, "notes": ["The remaining notes are on the crystal's structure and ground state.", "Pm is calculated as trivalent, with its 4f electrons held in the core, so their moment and levels are left out. Its PAW file is pslibrary's, regenerated with an added f projector that was set by agreement with VASP.", "Without a U, the gap in r²SCAN+rVV10 of a compound with moments on an open d shell can be several times too narrow.", "r²SCAN+rVV10 can choose the wrong magnetic order, or give one to a crystal that really has none."], "structure": {"cell": {"a": 7.212, "b": 8.846, "c": 8.96, "alpha": 111.18, "beta": 97.12, "gamma": 108.2}, "sites": [["Pm", "2i", 0.018, 0.6932, 0.8952], ["Pm", "2i", 0.1387, 0.0524, 0.7495], ["Pm", "2i", 0.3835, 0.1577, 0.2029], ["Co", "1a", 0, 0, 0], ["Cl", "2i", 0.099, 0.3744, 0.837], ["Cl", "2i", 0.1847, 0.7293, 0.6338], ["Cl", "2i", 0.2562, 0.0765, 0.4552], ["Cl", "2i", 0.3807, 0.4842, 0.2886], ["Cl", "2i", 0.4426, 0.8253, 0.074]], "relaxed_in": "r²SCAN+rVV10", "starting_structure": "a guess, made by putting other elements into another crystal's structure, and relaxing or resizing it with learned potentials"}, "ground_state": {"method": "r²SCAN+rVV10", "program": "our DFT code", "energy_above_hull_meV_per_atom": 0, "magnetic_order_without_4f_moments": "antiferromagnetic"}, "notes_on_the_results": {"notes": ["The calculation in r²SCAN+rVV10 gave no ordering temperature. The couplings were to be fitted to the energies of collinear orders. 12 runs were made, in cells of up to 34 atoms, of which 12 are left out, for moments that changed their sizes or directions. That leaves too few to fix the couplings, so there are no values. Spins that turn over or change size with their order don't follow a Heisenberg model.", "The remaining notes are on the crystal's structure and ground state.", "Going by its neighbours Nd and Sm, Pm is probably divalent in salts such as its diiodide, but is held trivalent here. So this crystal may really lie above a mixture that holds Pm²⁺."]}, "run_times": {"this_calculation": ["Our DFT code, r²SCAN+rVV10 single point, 12 runs (34 atoms, spin-polarised): from 24 s (18 k-points) to 1.8 min (24 k-points) on 16 vCPUs, summing to 13 min."]}}